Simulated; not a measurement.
{"formula": "MgCr2O4", "space_group": "Cmcm", "property": "Bader charges", "method": {"name": "r²SCAN+U (U = 1 eV on Cr), with Bader's analysis of the density", "program": "our DFT code", "known_error": "In our tests on over 100 crystals, our DFT code's and VASP's mean charges of an element differed by 0.01 e in the median, and by about 0.3 e at most, in perchlorates, where our DFT code's match a calculation with all the electrons."}, "notes": ["Sites are numbered by element in the order of the structure's list, and are given only where an element's atoms differ by 0.05 e or more.", "A Bader charge is not an oxidation state: in a salt it's usually smaller, and in an alloy it also counts how the atoms share the space.", "Our own script averages the atoms' charges, and gives any maximum of the density on a bond between two like atoms of a non-metal or metalloid to those atoms.", "The remaining notes are on the crystal's structure and ground state.", "A real form can lie above another if it is made at high pressure or temperature. DFT can also misrank two forms, as r²SCAN puts rutile above anatase, and hcp Co above bcc.", "In our tests on oxides, the gap in r²SCAN with a U missed measured ones by 0.5 eV on average, and was about as often too wide as too narrow.", "r²SCAN+U can choose the wrong magnetic order, or give one to a crystal that really has none."], "caution": "The crystal's structure or ground state is in some doubt; see the notes after the results.", "structure": {"cell": {"a": 2.839, "b": 9.535, "c": 9.691}, "sites": [["Mg", "4c", 0, 0.1121, 0.25], ["Cr", "8f", 0, 0.367, 0.0719], ["O", "4a", 0, 0, 0], ["O", "4c", 0, 0.4617, 0.25], ["O", "8f", 0, 0.2718, 0.6142]], "relaxed_in": "r²SCAN+U (U = 1 eV on Cr)", "starting_structure": "a calculated one from the Materials Project"}, "values": {"mean_charges_e": {"Mg": 1.77, "Cr": 1.84, "O": -1.36}, "charges_of_unlike_sites_e": {"O1": -1.34, "O2": -1.41, "O3": -1.35}, "mean_basin_volumes_Å3": {"Mg": 4.8, "Cr": 7.5, "O": 11.5}}, "ground_state": {"method": "r²SCAN+U", "program": "our DFT code", "energy_above_hull_meV_per_atom": 97, "magnetic_order": "antiferromagnetic"}, "notes_on_the_results": {"notes": ["The remaining notes are on the crystal's structure and ground state.", "The crystal lies 97 meV per atom above another structure of this formula, a measured one (COD 1543900) in space group Fd-3m.", "In rougher runs, whose k-points may differ, another magnetic order has nearly the lowest one's energy, and a gap in r²SCAN+U that is about 0.4 eV narrower."]}, "run_times": {"this_property": ["Our DFT code, r²SCAN+U single point with Bader charges (28 atoms, 160 k-points, spin-polarised): 45 s on 16 vCPUs (AMD EPYC)."]}}